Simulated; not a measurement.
{"formula": "Sr6Sb3As", "space_group": "P2_1/c", "property": "Bader charges", "method": {"name": "r²SCAN+rVV10, with Bader's analysis of the density", "program": "our DFT code", "known_error": "In our tests on over 100 crystals, our DFT code's and VASP's mean charges of an element differed by 0.01 e in the median, and by about 0.3 e at most, in perchlorates, where our DFT code's match a calculation with all the electrons."}, "notes": ["A Bader charge is not an oxidation state: in a salt it's usually smaller, and in an alloy it also counts how the atoms share the space.", "Our own script averages the atoms' charges, and gives any maximum of the density on a bond between two like atoms of a non-metal or metalloid to those atoms.", "The values leave out spin–orbit coupling.", "The remaining notes are on the crystal's structure and ground state.", "The gap in r²SCAN+rVV10 is typically 20 to 30% too narrow, by our tests."], "structure": {"cell": {"a": 8.026, "b": 8.586, "c": 13.899, "beta": 124.9}, "sites": [["Sr", "4e", 0.1259, 0.1821, 0.4335], ["Sr", "4e", 0.2469, 0.6971, 0.4258], ["Sr", "4e", 0.4017, 0.0725, 0.257], ["Sb", "2a", 0, 0, 0], ["Sb", "4e", 0.2219, 0.0777, 0.7475], ["As", "2d", 0.5, 0, 0.5]], "relaxed_in": "r²SCAN+rVV10", "starting_structure": "a calculated one from the Alexandria database"}, "values": {"mean_charges_e": {"Sr": 1.4, "Sb": -2.09, "As": -2.11}, "mean_basin_volumes_Å3": {"Sr": 23.9, "Sb": 66.2, "As": 50.7}}, "ground_state": {"method": "r²SCAN+rVV10", "program": "our DFT code", "energy_above_hull_meV_per_atom": 61, "magnetic_order": "none"}, "run_times": {"this_property": ["Our DFT code, r²SCAN+rVV10 single point with Bader charges (20 atoms, 60 k-points): 26 s on 16 vCPUs (AMD EPYC)."]}}